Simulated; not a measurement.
{"formula": "Cu13As2", "space_group": "P-1", "property": "relaxed structure and formation energy", "method": {"name": "r²SCAN", "program": "dft", "known_error": "On alloys and other crystals with few anions or none in our tests, it missed measured formation enthalpies by 0.05 eV per atom and volumes by 1.5% on average. Its competing phases and elements may have used any of our builds. Put on one zero, their energies agreed within 0.13 meV per atom in nine of ten, but about one magnetic run in fifty ended in another state."}, "notes": ["A learned potential took the relaxation's first steps, and DFT finished it. No distortion of lower symmetry was looked for, except any that an order of spins or orbitals brings, so the crystal may be unstable against one.", "The hull is built from a list of measured and predicted phases of these elements, in the same method. Most of those were relaxed by a learned potential and then loosely by DFT, which in a few left the potential's cell as it was.", "In our tests the cohesive energies of 22 transition metals missed by 0.4 eV per atom on average, and a compound carries its elements' errors in proportion.", "The states at the Fermi level are averaged over about 0.1 eV.", "A label such as Cu1 counts that element's sites, in the structure's order.", "The formation energy is relative to fcc Cu and black As (not its usual form).", "Our list of phases has no other structure of this formula, so none was compared."], "structure": {"cell": {"a": 4.409, "b": 5.836, "c": 7.817, "alpha": 71.61, "beta": 74.37, "gamma": 82.21}, "sites": [["Cu", "1a", 0, 0, 0], ["Cu", "2i", 0.0525, 0.4055, 0.7466], ["Cu", "2i", 0.2127, 0.1978, 0.1939], ["Cu", "2i", 0.2628, 0.602, 0.9362], ["Cu", "2i", 0.3168, 0.0024, 0.671], ["Cu", "2i", 0.419, 0.3934, 0.3881], ["Cu", "2i", 0.4809, 0.7974, 0.1241], ["As", "2i", 0.1628, 0.7789, 0.4488]], "relaxed_in": "r²SCAN", "before_relaxation": {"source": "a calculated one from the Alexandria database", "space_group": "P-1", "cell": {"a": 4.498, "b": 5.891, "c": 7.861, "alpha": 71.76, "beta": 74.21, "gamma": 82.68}, "sites": [["Cu", "1a", 0, 0, 0], ["Cu", "2i", 0.0588, 0.4015, 0.7459], ["Cu", "2i", 0.2073, 0.2, 0.1952], ["Cu", "2i", 0.2644, 0.602, 0.9362], ["Cu", "2i", 0.3227, 0.0013, 0.6706], ["Cu", "2i", 0.4134, 0.395, 0.3904], ["Cu", "2i", 0.4772, 0.7985, 0.1253], ["As", "2i", 0.1546, 0.7792, 0.4549]]}}, "values": {"formation_energy_eV_per_atom": 0.046, "energy_above_hull_meV_per_atom": 48, "cohesive_energy_eV_per_atom": 3.71, "band_gap_eV": 0.0, "states_at_fermi_level_per_eV_per_atom": 0.28, "unenhanced_sommerfeld_coefficient_mJ_per_K2_per_mol_of_atoms": 0.65, "density_g_per_cm3": 8.83, "volume_Å3_per_atom": 12.24, "magnetic_order": "none", "dimensions_of_bonding": 3, "is_polar": false, "nearest_neighbours_Å": {"Cu–As": 2.45, "Cu–Cu": 2.48}, "neighbours": {"Cu1 and Cu4": "12 Cu at 2.48 to 2.58 Å [cuboctahedron]", "Cu2": "10 Cu at 2.48 to 2.85 Å and 2 As at 2.55 and 2.62 Å", "Cu3": "10 Cu at 2.48 to 2.62 Å and 2 As at 2.61 and 2.87 Å", "Cu5": "9 Cu at 2.56 to 2.73 Å and 3 As (1 at 2.56, 1 at 2.58 and 1 at 2.74 Å)", "Cu6": "3 As (1 at 2.45, 1 at 2.50 and 1 at 2.71 Å) and 9 Cu at 2.54 to 2.85 Å", "Cu7": "11 Cu at 2.48 to 2.64 Å and 1 As at 2.52 Å", "As": "11 Cu at 2.45 to 2.87 Å"}, "lowest_mixture_of_other_formulas": [{"formula": "Cu", "share_of_atoms": 0.853}, {"formula": "CuAs10", "space_group": "P-1", "share_of_atoms": 0.147, "formation_energy_eV_per_atom": -0.011, "structure_is_by_analogy": true}], "energy_above_that_mixture_meV_per_atom": 48}, "notes_on_the_results": {"notes": ["Through their 2 As, Cu2 and Cu3 each share edges with 3 Cu, and corners with 14 Cu (Cu–As–Cu 54 to 175°). Through their 3 As, Cu5 and Cu6 each share edges with 5 Cu, and corners with 20 Cu (Cu–As–Cu 54 to 173°). Through its 1 As, Cu7 shares corners with 10 Cu (Cu–As–Cu 61 to 175°).", "The relaxed crystal is itself among the listed phases, one from Alexandria.", "No lower state came from starting with parallel spins."]}, "run_times": {"relaxation_and_ground_state": ["The learned potential PET-MAD, first guess at the structure, which DFT may not use (15 atoms): 16 s on 4 vCPUs (AMD EPYC).", "r²SCAN single point, 5 runs (15 atoms): from 8 s (60 k-points, spin-polarised) to 50 s (528 k-points) on 16 vCPUs, summing to 2.0 min.", "r²SCAN relaxation, 2 runs (15 atoms, 5 steps): 22 s (240 k-points) and 48 s (528 k-points) on 16 vCPUs (AMD EPYC).", "r²SCAN single point with band energies (15 atoms, 270 k-points, bands at 649 k-points): 50 s on 16 vCPUs (AMD EPYC).", "Together these used 66 vCPU-minutes."]}}